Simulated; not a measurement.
{"formula": "Li3Ca2YbPb3", "space_group": "P-6m2", "property": "Bader charges", "method": {"name": "r²SCAN, with Bader's analysis of the density", "program": "our DFT code", "known_error": "In our tests on over 100 crystals, our DFT code's and VASP's mean charges of an element differed by 0.01 e in the median, and by about 0.3 e at most, in perchlorates, where our DFT code's match a calculation with all the electrons."}, "notes": ["Sites are numbered by element in the order of the structure's list, and are given only where an element's atoms differ by 0.05 e or more.", "A Bader charge is not an oxidation state: in a salt it's usually smaller, and in an alloy it also counts how the atoms share the space.", "Our own script averages the atoms' charges, and gives any maximum of the density on a bond between two like atoms of a non-metal or metalloid to those atoms.", "Electrons between the atoms, as in an electride, count as an atom's unless the density has a maximum there.", "The values leave out spin–orbit coupling.", "The remaining notes are on the crystal's structure and ground state.", "r²SCAN binds trivalent Yb too weakly, by about 0.6 eV for each Yb atom beyond its usual error, and divalent YbCl₂ by 0.4, in our tests against measurement. It also puts Yb's filled 4f levels too high, which narrows the gap of a compound of divalent Yb or closes it."], "caution": "The crystal's structure or ground state is in some doubt; see the notes after the results.", "structure": {"cell": {"a": 4.904, "c": 11.012}, "sites": [["Li", "1a", 0, 0, 0], ["Li", "2h", "1/3", "2/3", 0.3052], ["Ca", "2i", "2/3", "1/3", 0.1657], ["Yb", "1f", "2/3", "1/3", 0.5], ["Pb", "1c", "1/3", "2/3", 0], ["Pb", "2g", 0, 0, 0.351]], "relaxed_in": "r²SCAN", "starting_structure": "a calculated one from the Open Quantum Materials Database"}, "values": {"mean_charges_e": {"Li": 0.85, "Ca": 1.33, "Yb": 1.33, "Pb": -2.18}, "charges_of_unlike_sites_e": {"Pb1": -2.57, "Pb2": -1.98}, "mean_basin_volumes_Å3": {"Li": 4.1, "Ca": 16.3, "Yb": 20.2, "Pb": 54.7}}, "ground_state": {"method": "r²SCAN", "program": "our DFT code", "energy_above_hull_meV_per_atom": 0, "magnetic_order": "antiferromagnetic"}, "notes_on_the_results": {"notes": ["The remaining notes are on the crystal's structure and ground state.", "DFT often gives a metal weak moments that the real one lacks, so this one's may not be real.", "Spin–orbit coupling takes the ground state's density of states at the Fermi level from 0.58 to 0.76 per eV per atom. So large a change may come from a sharp peak, and is then unreliable.", "Spin–orbit coupling takes the ground state's largest spin moment from 0.29 to 0.20 μB."]}, "run_times": {"this_property": ["Our DFT code, r²SCAN single point with Bader charges (18 atoms, 250 k-points, spin-polarised): 88 s on 16 vCPUs (AMD EPYC)."]}}